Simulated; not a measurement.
{"title": "HF turning OH into H₂O, on bare IrO₂(110) (after 1 HF)", "sort": "an anion's removal by an acid", "process": "chemical etching, by neutral molecules or atoms in a vacuum, with no ions, light or solvent", "equation": "*Ir + *OH + HF(g) → *Ir–F + H₂O(g)", "notation": "A star marks an atom that is bound to the rest of the solid, a dot a dangling bond, and (g) one molecule or atom in the gas. A cation is written with every halogen that touches it, shared ones included, and without its other anions, so that isn't its valence.", "surface": "bare IrO₂(110). The surface had already been through *Ir + *O + HF(g) → *Ir–F + *O–H. Each earlier step gave the lowest such product that a search found, whatever its barrier.", "molecules": ["HF, hydrogen fluoride"], "series": [{"series": "A molecule parts over two of the surface's atoms (the etchant: HF; the proton's relay: none; the earlier steps: 1 × HF on one anion; the atoms to which its halves are drawn: a cation and OH)", "what_changes": "the surface and its site", "here": "bare IrO₂(110); Ir and OH"}, {"series": "A molecule parts over two of the surface's atoms (the etchant: HX; the proton's relay: none; the surface: bare IrO₂(110); the earlier steps: 1 × HX on one O; the atoms to which its halves are drawn: Ir and OH)", "what_changes": "the halogen X", "here": "F"}], "method": {"slab": "The slab was cut from the bulk crystal, with 3 trilayers. The lowest is held at the bulk's places. For this record DFT relaxed all but the 36 held atoms of the slab's 110 (Ir₃₆HO₇₂F), in a periodic cell of 11.40 by 11.40 Å at 113° (1.20 nm²) that is 25 Å high.", "dft": "Plane-wave PAW DFT, with a cutoff of 570 eV (around which the plane waves fade out), a 3×3 mesh of k-points centred on Γ, Gaussian smearing of 0.2 eV and a dipole correction. Each gas is one molecule in a box, at the same cutoff. Structures were converged on r²SCAN+rVV10's own forces, to 0.03 eV/Å unless a doubt says otherwise, by our optimiser, in which a learned potential only chooses the next point. Each energy is then a single point with a search for lower electronic states, magnetic ones included. The values in rev-vdW-DF2 and RPBE are such single points on r²SCAN+rVV10's structures, and not those methods' own minima or saddles. RPBE has no dispersion term, so can put a state that dispersion binds, as it does a large adsorbed molecule, far too high.", "search": "Paths were searched with the potential PET-MAD (PET-MAD-S 1.6, learned from r²SCAN without spin), with D3(BJ) added. From 3 choices of reacting atoms it relaxed 125 poses with the bonds half made, tried to climb from 7 of them to saddles, and drove the bonds from 10 other starts, and found 17 paths, repeats included. The choices were of these sorts: over two bonded atoms; over two atoms that aren't bonded. 2 of the lowest paths were then tried in DFT. The record gives one that runs downhill from the gas if there is one, and otherwise the lowest, preferring those without side reactions. Each saddle has a negative curvature in DFT, and was followed down on both sides. A lower path, or another reaction altogether, may exist. Any barrier between the gas and the path's start wasn't searched for in DFT. Beside those counts, a second search from 23 new starts, with another learned potential, offered DFT no further path. The lowest product was also sought by a second search, from new starts.", "zero_point_terms": "They are harmonic, from the vibrations of 20 atoms at and around the reacting bonds, with all the others held.", "warnings": "The optimiser's points go through the program's interface for dynamics, which can warn of a trajectory's energy whenever the search jumps to an unrelated structure. A real change of electronic state at a given structure shows against its single point, and is then listed as a doubt."}, "known_errors": ["This sort of step hasn't been checked against measurements. Where 17 saddles from the same search were set against experiments, mostly for small molecules on silicon and metals, r²SCAN+rVV10's energy from the gas was off by 0.38 eV on average (70% of their mean size), and too low in 16. In a related check of 14 measured bonds of H, O, Cl and I atoms to metals, r²SCAN+rVV10 overbound by a mean 12% (28% in the four with a halogen), where RPBE erred by 5%.", "In a random 44 steps with a whole barrier, a harder search from another seed moved that by a mean 0.04 eV (3%), and lowered no highest saddle by over 0.05 eV, but in two it found only a barrier 0.3 or 0.5 eV (5 or 48%) higher. Of eight with a partial or stray path, it lowered one by 1.05 eV (75% of those barriers' mean). Of 11 with no barrier, it gave a saddle in one. ", "Energies are electronic ones, extrapolated to no smearing, with no zero-point, thermal or entropy terms and no spin–orbit coupling. They hold for this slab and coverage, and the slab's size wasn't varied for this case.", "A surface that earlier steps prepared may not be in its lowest form. "], "doubts": ["Some of these results are doubtful; see the notes after them."], "reacting_bonds": {"mechanism_searched": "The molecule's F goes to Ir. Its H goes to OH, which leaves as H₂O.", "site_and_mechanism": "over two atoms that aren't bonded", "bonds_to_form": ["Ir79–F111", "O103–H112"], "bonds_to_break": ["F111–H112"], "bonds_free_to_break_or_stay": ["O103–Ir85", "O103–Ir87"]}, "outcome": "One saddle was found on the path. The step's largest rise is from the path's start to the products apart.", "values": [{"quantity": "barrier, for a part of the step", "definition": "The energy of the saddle less that of the path's start.", "eV": {"r²SCAN+rVV10": 0.12, "rev-vdW-DF2": 0.14, "RPBE": 0.13}, "agreement": "The slab's 2 methods with dispersion span 0.02 eV, or 17% of r²SCAN+rVV10's value.", "zero_point_term_to_add_eV": {"r²SCAN+rVV10": 0.03}}, {"quantity": "saddle's energy from the gas, for a part of the step", "definition": "The energy of the saddle less that of the reactants apart. It's negative where the saddle lies below the gas's level.", "eV": {"r²SCAN+rVV10": -1.1, "rev-vdW-DF2": -0.84, "RPBE": -0.39}, "agreement": "The slab's 2 methods with dispersion agree on the sign, and span 0.26 eV, or 24% of r²SCAN+rVV10's value. RPBE, without dispersion, has the same sign as r²SCAN+rVV10.", "zero_point_term_to_add_eV": {"r²SCAN+rVV10": 0.11}}, {"quantity": "reverse barrier, for a part of the step, with further reactions", "definition": "The energy of the saddle less that of the path's end. It isn't that of the equation as written, since other bonds have changed too (in the path's end, F109–H110 formed, and O103–H110 parted).", "eV": {"r²SCAN+rVV10": 0.12, "rev-vdW-DF2": 0.14, "RPBE": 0.13}, "agreement": "The slab's 2 methods with dispersion span 0.02 eV, or 17% of r²SCAN+rVV10's value.", "zero_point_term_to_add_eV": {"r²SCAN+rVV10": 0.02}}, {"quantity": "largest rise", "definition": "Each method's own largest rise from one state to a later one, between the reactants and the products, among the states that it calculated. In r²SCAN+rVV10 it's from the path's start to the products apart. In r²SCAN+rVV10 its surface after the step lies 1.05 eV above the lowest product found, so a better way to the gas may need up to that much less.", "eV": {"r²SCAN+rVV10": 2.71, "rev-vdW-DF2": 2.31, "RPBE": 1.53}, "agreement": "The slab's 2 methods with dispersion span 0.40 eV, or 15% of r²SCAN+rVV10's value.", "zero_point_term_to_add_eV": {"r²SCAN+rVV10": -0.13}}, {"quantity": "adsorption energy", "definition": "The energy of the path's start less that of the reactants apart. It's negative where the gas binds, before it reacts. Only places near the reacting sites were searched.", "eV": {"rev-vdW-DF2": -0.98, "RPBE": -0.52}, "zero_point_term_to_add_eV": {"r²SCAN+rVV10": 0.08}}, {"quantity": "reaction energy", "definition": "The energy of the products apart less that of the reactants apart. It's negative where the step releases energy. The surface after was relaxed from this path's end, and may not be in its lowest form.", "eV": {"r²SCAN+rVV10": 1.49, "rev-vdW-DF2": 1.33, "RPBE": 1.01}, "agreement": "The slab's 2 methods with dispersion agree on the sign, and span 0.16 eV, or 11% of r²SCAN+rVV10's value. RPBE, without dispersion, has the same sign as r²SCAN+rVV10.", "zero_point_term_to_add_eV": {"r²SCAN+rVV10": -0.05}}, {"quantity": "reaction energy to the lowest product found", "definition": "The same equation's energy, to the lowest product of a separate search over sites and conformers, which a learned potential proposed and DFT relaxed. No path to that product was calculated. This case's series take this value. Its route or site: over two bonded atoms. In it Ir85 is bonded to O104, O97, O91, O74, O73 and F111; Ir87 is bonded to O105, O99, O93, O75, O73 and F111; F111 is bonded to Ir87 and Ir85.", "eV": {"r²SCAN+rVV10": 0.45, "rev-vdW-DF2": 0.52, "RPBE": 0.34}, "agreement": "The slab's 2 methods with dispersion agree on the sign, and span 0.07 eV, or 16% of r²SCAN+rVV10's value. RPBE, without dispersion, has the same sign as r²SCAN+rVV10."}, {"quantity": "reaction energy before anything leaves, with further reactions", "definition": "The energy of the path's end less that of the reactants apart. It isn't that of the equation as written, since other bonds have changed too (in the path's end, F109–H110 formed, and O103–H110 parted).", "eV": {"rev-vdW-DF2": -0.98, "RPBE": -0.52}, "zero_point_term_to_add_eV": {"r²SCAN+rVV10": 0.09}}, {"quantity": "desorption energy of what leaves, with further reactions", "definition": "The energy of the products apart less that of the path's end. It includes the surface's relaxation afterwards, and no barrier to it was searched for. In r²SCAN+rVV10 its surface after the step lies 1.05 eV above the lowest product found, so a better way to the gas may need up to that much less. It isn't that of the equation as written, since other bonds have changed too (in the path's end, F109–H110 formed, and O103–H110 parted).", "eV": {"r²SCAN+rVV10": 2.71, "rev-vdW-DF2": 2.3, "RPBE": 1.53}, "agreement": "The slab's 2 methods with dispersion agree on the sign, and span 0.41 eV, or 15% of r²SCAN+rVV10's value. RPBE, without dispersion, has the same sign as r²SCAN+rVV10.", "zero_point_term_to_add_eV": {"r²SCAN+rVV10": -0.14}}], "notes": ["Where two minima follow each other on the path, the saddle between them wasn't located. They can differ in conformation or in bonding.", "No rate is given, since the barrier or the vibrations that were calculated don't support one.", "In rev-vdW-DF2 the atoms' moments differ much from r²SCAN+rVV10's in the saddle and the surface after the step.", "In RPBE the atoms' moments differ much from r²SCAN+rVV10's in the saddle and the surface after the step."], "states": {"about": "All of these are r²SCAN+rVV10's, unless a key names another method. An atom's number is its place in the cell, and a bonded neighbour is any atom within about 1.3 times the sum of the covalent radii, which at a saddle can be a mere contact. Energies count from the surface before the step, with any arriving gas far away. An imaginary wavenumber is from DFT's curvature along a direction that the optimiser's model gave, so its size is a lower limit. Stiff vibrations are the harmonic ones above 1300 cm⁻¹, of the atoms around the reacting bonds alone. Atoms' moments are Hirshfeld's. Where a molecule has no bound empty level, its LUMO is a state of its box. A d band's centre is taken from 10 eV below the Fermi level to 5 eV above. The dipole is the whole cell's, and is positive where its positive end is on top.", "in_order": [{"state": "the surface before the step", "is": "a minimum", "lengths_Å": {"O103–Ir85": 2.07, "O103–Ir87": 2.07}, "stiff_vibrations_per_cm": [3565], "bonded_neighbours_Å": {"Ir79": "O67 1.93, O100 1.99, O101 1.99, O93 2.00, O91 2.00", "Ir85": "O104 1.94, O97 1.95, O91 1.96, O74 1.98, O73 2.02, O103 2.07", "Ir87": "O105 1.94, O99 1.95, O93 1.96, O75 1.98, O73 2.02, O103 2.07", "O103": "H110 0.98, Ir85 2.07, Ir87 2.07"}, "bader_charges_e": {"Ir79": 1.63, "Ir85": 1.88, "Ir87": 1.88, "O103": -1.05}, "work_function_eV": 6.21, "d_band_centres_from_the_fermi_level_eV": {"Ir79": -2.06, "Ir85": -1.91, "Ir87": -1.91}, "dipole_e_Å": -0.1}, {"state": "the arriving gas", "is": "a molecule of HF", "lengths_Å": {"F111–H112": 0.92}, "stiff_vibrations_per_cm": [4095], "bonded_neighbours_Å": {"F111": "H112 0.92", "H112": "F111 0.92"}, "bader_charges_e": {"F111": -0.72, "H112": 0.72}, "homo_lumo_gap_eV": {"r²SCAN+rVV10": 9.73}}, {"state": "the path's start", "is": "a minimum", "lengths_Å": {"Ir79–F111": 2.15, "O103–H112": 1.43, "F111–H112": 1.03, "O103–Ir85": 2.14, "O103–Ir87": 2.14}, "stiff_vibrations_per_cm": [1351, 2043, 3647], "bonded_neighbours_Å": {"Ir79": "O67 1.93, O91 2.00, O93 2.00, O101 2.01, O100 2.01, F111 2.15", "Ir85": "O104 1.94, O91 1.95, O97 1.95, O74 1.96, O73 2.02, O103 2.14", "Ir87": "O105 1.94, O93 1.95, O99 1.95, O75 1.96, O73 2.02, O103 2.14", "O103": "H110 0.97, Ir87 2.14, Ir85 2.14", "F111": "H112 1.03, Ir79 2.15", "H112": "F111 1.03"}, "bader_charges_e": {"Ir79": 1.75, "Ir85": 1.84, "Ir87": 1.84, "O103": -1.12, "F111": -0.7, "H112": 0.72, "sum over the atoms from the gas": 0.02}, "work_function_eV": 6.08, "dipole_e_Å": -0.02}, {"state": "intermediate 1", "is": "a minimum", "energy_eV": -1.11, "lengths_Å": {"Ir79–F111": 2.03, "O103–H112": 1.09, "F111–H112": 1.38, "O103–Ir85": 2.19, "O103–Ir87": 2.19}}, {"state": "the saddle", "is": "a saddle", "energy_eV": -1.1, "lengths_Å": {"Ir79–F111": 1.99, "O103–H112": 1.01, "F111–H112": 1.71, "O103–Ir85": 2.2, "O103–Ir87": 2.2}, "angles_deg": {"H112–F111–Ir79": 102, "F111–H112–O103": 153, "Ir85–O103–H112": 110, "Ir87–O103–H112": 110}, "imaginary_wavenumber_per_cm": 109, "stiff_vibrations_per_cm": [1476, 2932, 3326], "bonded_neighbours_Å": {"Ir79": "O67 1.95, O93 1.99, O91 1.99, O101 2.00, O100 2.00, F111 1.99", "Ir85": "O104 1.94, O91 1.94, O74 1.95, O97 1.95, O73 2.03, O103 2.20", "Ir87": "O105 1.94, O93 1.94, O75 1.95, O99 1.95, O73 2.03, O103 2.20", "O103": "H110 0.99, H112 1.01, Ir85 2.20, Ir87 2.20", "F111": "Ir79 1.99", "H112": "O103 1.01"}, "bader_charges_e": {"Ir79": 1.85, "Ir85": 1.82, "Ir87": 1.82, "O103": -1.18, "F111": -0.66, "H112": 0.69}, "moments_muB": {"cell": 0.21, "Ir79": 0.1, "Ir85": -0.01, "Ir87": -0.01, "O103": 0.0, "F111": 0.01, "H112": 0.0}, "work_function_eV": 6.11, "dipole_e_Å": -0.05}, {"state": "the path's end", "is": "a minimum", "lengths_Å": {"Ir79–F111": 1.92, "O103–H112": 0.97, "F111–H112": 2.46, "O103–Ir85": 2.14, "O103–Ir87": 2.14}, "stiff_vibrations_per_cm": [1358, 2027, 3653], "bonded_neighbours_Å": {"Ir79": "F111 1.92, O67 1.96, O91 1.99, O93 1.99, O100 1.99, O101 1.99", "Ir85": "O104 1.94, O97 1.95, O91 1.95, O74 1.96, O73 2.02, O103 2.14", "Ir87": "O105 1.94, O99 1.95, O93 1.95, O75 1.96, O73 2.02, O103 2.14", "O103": "H112 0.97, Ir87 2.14, Ir85 2.14", "F111": "Ir79 1.92", "H112": "O103 0.97"}, "bader_charges_e": {"Ir79": 1.91, "Ir85": 1.84, "Ir87": 1.84, "O103": -1.12, "F111": -0.62, "H112": 0.63}, "work_function_eV": 6.08, "dipole_e_Å": -0.02, "other_bonds_since_the_reactants": "F109–H110 formed, and O103–H110 parted"}, {"state": "the surface after the step", "is": "a minimum", "lengths_Å": {"Ir79–F111": 1.9}, "bonded_neighbours_Å": {"Ir79": "F111 1.90, O67 1.96, O100 1.99, O101 1.99, O93 1.99, O91 1.99", "Ir85": "O104 1.94, O91 1.95, O97 1.95, O73 2.00, O74 2.01", "Ir87": "O105 1.94, O93 1.95, O99 1.95, O73 2.00, O75 2.00", "F111": "Ir79 1.90"}, "bader_charges_e": {"Ir79": 1.94, "Ir85": 1.64, "Ir87": 1.64, "F111": -0.58}, "moments_muB": {"cell": 0.42, "Ir79": -0.24, "Ir85": 0.27, "Ir87": 0.27, "F111": -0.04}, "work_function_eV": 6.71, "cell's_moment_by_method_muB": {"r²SCAN+rVV10": 0.4, "rev-vdW-DF2": 0.0, "RPBE": 0.0}, "dipole_e_Å": -0.45}, {"state": "the leaving gas", "is": "a molecule of H₂O", "lengths_Å": {"O103–H112": 0.96}, "stiff_vibrations_per_cm": [1642, 3812, 3912], "bonded_neighbours_Å": {"O103": "H112 0.96, H110 0.96", "H112": "O103 0.96"}, "bader_charges_e": {"O103": -1.14, "H112": 0.57}, "homo_lumo_gap_eV": {"r²SCAN+rVV10": 7.22}}]}, "structures": {"about": "Positions in Å of the reacting groups and the atoms that hold them, with the vacuum along +z. The minima and saddles are r²SCAN+rVV10's. The slab is periodic in its plane, so two bonded atoms may be printed a cell apart.", "the path's start": "O67 7.86 6.08 11.57; O73 9.75 8.91 12.35; O74 12.39 7.16 12.31; O75 7.11 10.68 12.31; Ir79 8.01 6.31 13.49; Ir85 11.11 8.00 13.53; Ir87 8.38 9.82 13.53; O91 10.00 6.40 13.46; O93 7.33 8.18 13.46; O97 12.15 9.65 13.58; O99 9.50 11.41 13.58; O100 6.01 6.16 13.59; O101 8.64 4.41 13.59; O103 9.66 8.79 14.89; O104 12.37 7.11 14.71; O105 7.08 10.65 14.71; F109 11.43 11.43 15.45; H110 10.07 9.40 15.53; F111 8.36 6.83 15.54; H112 8.93 7.68 15.40", "the saddle": "O67 7.83 6.05 11.58; O73 9.57 8.66 12.35; O74 12.23 6.90 12.31; O75 6.94 10.43 12.31; Ir79 7.85 6.07 13.53; Ir85 10.95 7.74 13.52; Ir87 8.20 9.58 13.52; O91 9.83 6.15 13.53; O93 7.16 7.94 13.53; O97 11.99 9.39 13.48; O99 9.32 11.17 13.48; O100 5.85 5.91 13.56; O101 8.47 4.16 13.55; O103 9.54 8.61 14.96; O104 12.23 6.90 14.71; O105 6.93 10.44 14.71; F109 11.05 10.87 15.44; H110 9.99 9.28 15.54; F111 8.10 6.45 15.46; H112 9.05 7.86 15.44", "the path's end": "O67 7.85 6.07 11.57; O73 9.55 8.62 12.35; O74 12.19 6.85 12.31; O75 6.90 10.37 12.31; Ir79 7.81 6.01 13.53; Ir85 10.92 7.72 13.53; Ir87 8.19 9.54 13.53; O91 9.79 6.12 13.58; O93 7.15 7.89 13.58; O97 11.97 9.35 13.46; O99 9.30 11.13 13.46; O100 5.82 5.86 13.51; O101 8.44 4.12 13.51; O103 9.64 8.75 14.89; O104 12.22 6.89 14.71; O105 6.93 10.42 14.71; F109 10.94 10.71 15.54; H110 10.37 9.85 15.40; F111 7.87 6.10 15.45; H112 9.23 8.14 15.54"}, "notes_on_the_results": {"doubts": ["This thin slab shears by about 0.2 Å across its rows, which a thick one may not.", "F111–H112 parted between the path's start and intermediate 1, where no saddle was located, so the saddles given are those of other parts of the step.", "By the path's end, F109–H110 formed, and O103–H110 parted too. The equation doesn't show that, and the energies include it.", "The single point of the surface after the step has a force of 0.26 eV/Å, where the run that made its structure had 0.02. That run had no spin, and the single point has moments."]}, "run_times": ["search for the lowest product with the learned potential PET-MAD and D3(BJ), 2 runs (110 to 112 atoms): 206 to 209 s each on 16 vCPUs (AMD EPYC).", "r²SCAN+rVV10 relaxation, with the learned potential PET-MAD choosing the steps, 11 runs (108 to 112 atoms): 140 to 774 s each on 16 vCPUs (AMD EPYC, Intel Xeon).", "r²SCAN+rVV10 single point, with a search for lower electronic states, 15 runs (108 to 112 atoms): 1,594 to 8,680 s each on 16 vCPUs (AMD EPYC, AMD EPYC 9755, Intel Xeon, Intel Xeon 6975P-C, Intel Xeon Platinum 8488C).", "r²SCAN+rVV10 relaxation of a molecule in the DFT code, with the learned potential PET-MAD choosing the steps, 2 runs (2 to 3 atoms): 11 to 34 s each on 8 vCPUs (AMD EPYC, Intel Xeon).", "r²SCAN+rVV10 single point of a molecule in the DFT code, with a search for lower electronic states, 2 runs (2 to 3 atoms): 17 to 46 s each on 8 vCPUs (AMD EPYC, Intel Xeon).", "relaxations with the learned potential PET-MAD and D3(BJ), 2 runs (109 to 110 atoms): 112 to 223 s each on 8 vCPUs (AMD EPYC, Intel Xeon).", "search for the step's paths with the learned potential PET-MAD and D3(BJ) (112 atoms): 2,861 s on 16 vCPUs (AMD EPYC).", "starts for a second search with the learned potential PET-MAD and D3(BJ) (112 atoms): 189 s on 8 vCPUs (Intel Xeon).", "searches for saddles and their ends with a learned potential, and not DFT (112 atoms): 66 s on one shared H100.", "r²SCAN+rVV10 search for saddles and their ends in the DFT code, with the learned potential PET-MAD choosing the steps (112 atoms): 16,325 s on 16 vCPUs (Intel Xeon).", "first guesses at the step's saddles with the learned potential PET-MAD and D3(BJ) (112 atoms): 304 s on 16 vCPUs (AMD EPYC).", "relaxations with a learned potential, and not DFT (109 atoms): 18 s on one shared H100.", "checks of the proposed structures with the learned potential PET-MAD and D3(BJ) (112 atoms): 55 s on 8 vCPUs (AMD EPYC).", "rev-vdW-DF2 single point, with a search for lower electronic states (109 atoms): 353 s on 32 vCPUs (AMD EPYC 9755).", "RPBE single point, with a search for lower electronic states (109 atoms): 372 s on 32 vCPUs (Intel Xeon).", "rev-vdW-DF2 single point of a molecule in the DFT code, with a search for lower electronic states, 2 runs (2 to 3 atoms): 9 to 10 s each on 8 vCPUs (AMD EPYC).", "RPBE single point of a molecule in the DFT code, with a search for lower electronic states, 2 runs (2 to 3 atoms): 6 s each on 8 vCPUs (AMD EPYC).", "rev-vdW-DF2 single point, with a search for lower electronic states (110 atoms): 719 s on 16 vCPUs (Intel Xeon).", "RPBE single point, with a search for lower electronic states (110 atoms): 569 s on 16 vCPUs (Intel Xeon).", "rev-vdW-DF2 single points on 4 structures in the DFT code, with a search for lower electronic states (112 atoms): 1,786 s on 32 vCPUs (AMD EPYC 9755).", "RPBE single points on 4 structures in the DFT code, with a search for lower electronic states (112 atoms): 2,082 s on 32 vCPUs (AMD EPYC 9755).", "r²SCAN+rVV10 force constants by finite differences in the DFT code, 5 runs (109 to 112 atoms): 8,622 to 9,943 s each on 16 vCPUs (AMD EPYC 9755).", "r²SCAN+rVV10 force constants by finite differences in the DFT code, 2 runs (2 to 3 atoms): 25 to 34 s each on 8 vCPUs (AMD EPYC)."]}